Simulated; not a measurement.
{"material": "Ba on AlAs(110)", "family": "semiconductors under one contact", "design": {"semiconductor": "AlAs", "face": "(110)", "contact": "Ba"}, "name": "Ba on AlAs(110)", "semiconductor": "AlAs", "semiconductor_face": "(110)", "contact": "Ba", "contact_structure": "bcc", "contact_space_group": "Im-3m", "spin": "none, so any magnetic order is left out", "terminating_element": null, "segregated_element": null, "method": "Periodic cells of alternating semiconductor and contact, each with two interfaces and its own orientation of the contact, which takes the strain. The learned potential PET-MAD chose each cell's endings and arrangement. Our DFT code then relaxed all but the semiconductor's middle in r²SCAN (PAW, 480 eV). A barrier joins r²SCAN's Fermi level to the bulk's HSE06 band edges through the electrostatic potential in that middle, with spin–orbit coupling in the valence edge. It and the interface energy are means of the cell's two interfaces. The interface energy is against the bulk semiconductor and the strained contact, whose strain energy is the learned potential's, at the chemical potentials given, which are in the middle of any range that is left free, and against the pure element for any added atoms. That with no reservoir has each cell at the potentials that favour it least, of those that the two crystals allow. A relaxation has settled once its forces are under 0.12 eV/Å and the next step promises under 0.03 eV, or once they are under 0.35 eV/Å and two steps have gained under 0.03 eV.", "check_against_measurements": {"summary": "The calculated electron barriers were compared with 84 published values, for cleanly laid metals and a few silicides on 16 semiconductors, and their difference between two semiconductors under one contact was 0.42 eV off (root mean square), or 0.38 eV without two partly finished cases. Diamond, SiC, GaN and ZnO were then set aside, as their barriers had been 0.6 to 1.2 eV off in separate checks of changing the contact, and on the other eleven it was 0.30 eV off, against 0.58 eV for predicting none, with barriers that were 0.16 eV too low on average, and nearly 0.4 eV on ZnS, ZnTe and CdTe. The difference between two contacts on one III–V crystal was worse than predicting none, and so was that between two nitrides or other such compounds on Si or Ge. On Ge, counting a later comparison, six of the seven contacts that were calculated under 0.35 eV measure 0.49 to 0.60. The ordered alloys, InAs, GaSb, AlSb, AlP, BP, BAs, BeTe, CdSe, the polar faces of CdS, compound contacts on any of these but Si and Ge, hole barriers, interface energies and the effect of changing the face are unchecked.", "properties": {"electron barrier": {"bar": "missed, with an error in a change of 0.42 eV, against a bar of 0.40 and 1.50 for predicting no change, once two partly finished cases are counted", "least_change_taken_as_resolved": "0.45 eV"}}, "failed": {"a barrier's change between two contacts on one III–V crystal": "an error in a change of 0.22 eV, against a bar of 0.40 and 0.17 for predicting no change", "a barrier's change between two nitrides or other such compounds on Si or Ge": "an error in a change of 0.36 eV, against a bar of 0.40 and 0.26 for predicting no change"}}, "notes": ["arsenic's chemical potential is against its layers as r²SCAN relaxed them, which lie much further apart than in grey arsenic", "every interface is clean and at 0 K; the search lets the outer 3 to 4 Å of each crystal mix, which for a reactive metal can take up most or all of the contact, as that may be only 11 Å thick", "the search is short and can miss the lowest arrangement, and the barriers have no image lowering or band bending", "the k-mesh is shifted to leave out the zone's centre, so states at a band's very edge aren't sampled; a negative barrier means that the Fermi level lies in the band, and its size is rough", "VASP supplied the band edges' small steps from the k-mesh to the true extrema, and the spin–orbit shift"], "caution": "Some of these results are doubtful; see the notes after them.", "electron_barrier_eV": 0.64, "hole_barrier_eV": 1.35, "hse06_band_gap_eV": 1.99, "interface_energy_J_per_m2": -1.46, "interface_energy_with_no_reservoir_J_per_m2": -1.17, "values_are": "means over the cells", "cells_without_a_result": 0, "barrier_standard_error_eV": 0.2, "barrier_standard_error_is": "from the difference between a cell's two interfaces", "chemical_potentials_against_the_elements_eV": {"Al": -0.63, "As": -0.63, "Ba": 0.0}, "cells": [{"contact_face": "(110)", "contact_strains_percent": [-3.0, -3.0], "area_angstrom2": 68.4, "formula": "Al35As40Ba20", "electron_barrier_eV": 0.63, "hole_barrier_eV": 1.36, "interface_energy_J_per_m2": -1.51, "rough_electron_barriers_at_the_semiconductors_upper_and_lower_faces_from_the_field_in_its_middle_eV": [0.24, 1.03], "depth_of_the_deepest_atom_whose_bonding_differs_from_the_bulks_angstrom": 3.9, "k_mesh": [4, 4, 1], "largest_force_eV_per_angstrom": 0.112, "relaxation_settled": true, "thickest_mixed_layer_angstrom": 2.9, "contact_atoms": 20, "contact_atoms_over_3.6_angstrom_from_the_semiconductors": 4, "structure_from_the_learned_potential": {"lattice_angstrom": [[4.014, 5.676, 0.0], [-8.028, 5.676, 0.0], [-2.81, 4.645, 40.617]], "species": ["As", "As", "As", "Ba", "Ba", "Ba", "Ba", "Al", "As", "As", "As", "Al", "Al", "Al", "Al", "Al", "Al", "As", "As", "As", "Al", "As", "Al", "As", "Al", "As", "Al", "As", "Al", "As", "Al", "As", "Al", "As", "Al", "As", "Al", "As", "Al", "As", "Al", "As", "Al", "As", "Al", "As", "Al", "As", "Al", "As", "Al", "As", "Al", "As", "Al", "As", "Al", "As", "Al", "As", "Al", "As", "As", "As", "As", "Al", "Al", "Al", "Al", "Al", "Al", "As", "As", "As", "Al", "Ba", "Ba", "Ba", "Ba", "As", "As", "As", "As", "Ba", "Ba", "Ba", "Ba", "Ba", "Ba", "Ba", "Ba", "Ba", "Ba", "Ba", "Ba"], "cartesian_positions_angstrom": [[-6.048, 4.99, -14.373], [-2.43, 2.663, -14.497], [1.772, 3.872, -14.041], [-0.431, 5.963, -13.312], [-0.067, 1.376, -12.858], [-3.657, 8.36, -12.73], [-3.845, 3.979, -11.647], [1.777, 4.055, -11.452], [-1.831, 6.973, -10.436], [-6.081, 7.219, -10.292], [2.018, 7.311, -10.119], [-4.309, 11.151, -10.071], [0.243, 5.585, -9.984], [-3.956, 6.546, -9.146], [-2.1, 8.392, -8.132], [-6.04, 8.467, -8.061], [-2.015, 2.865, -8.021], [-4.084, 4.264, -8.123], [-4.037, 9.92, -8.004], [0.006, 4.243, -7.97], [-4.014, 5.676, -6.021], [-2.007, 7.095, -6.021], [-8.028, 5.676, -6.021], [-6.021, 7.095, -6.021], [0.0, 5.676, -6.021], [-2.007, 1.419, -6.021], [-2.007, 8.514, -4.014], [-4.014, 4.257, -4.014], [-6.021, 8.514, -4.014], [-4.014, 9.934, -4.014], [-2.007, 2.838, -4.014], [0.0, 4.257, -4.014], [-4.014, 5.676, -2.007], [-2.007, 7.095, -2.007], [0.0, 0.0, -2.007], [-6.021, 7.095, -2.007], [0.0, 5.676, -2.007], [-2.007, 1.419, -2.007], [-2.007, 8.514, 0.0], [-4.014, 4.257, 0.0], [-6.021, 8.514, 0.0], [-4.014, 9.934, 0.0], [-2.007, 2.838, 0.0], [0.0, 4.257, 0.0], [-4.014, 5.676, 2.007], [-2.007, 7.095, 2.007], [-8.028, 5.676, 2.007], [-6.021, 7.095, 2.007], [0.0, 5.676, 2.007], [-2.007, 1.419, 2.007], [-2.007, 8.514, 4.014], [-4.014, 4.257, 4.014], [2.007, 2.838, 4.014], [-4.014, 9.934, 4.014], [-2.007, 2.838, 4.014], [0.0, 4.257, 4.014], [-4.014, 5.676, 6.021], [-2.007, 7.095, 6.021], [-8.028, 5.676, 6.021], [-6.021, 7.095, 6.021], [0.0, 5.676, 6.021], [-2.007, 1.419, 6.021], [-0.008, 4.202, 8.006], [-3.984, 9.918, 8.007], [-4.04, 4.257, 8.042], [-5.984, 8.506, 8.015], [-2.007, 8.464, 8.077], [-2.048, 2.818, 8.066], [-0.014, 6.105, 9.44], [-3.96, 11.343, 9.976], [-4.103, 5.707, 10.024], [-6.118, 7.402, 10.173], [2.015, 7.177, 10.23], [-2.015, 7.146, 10.254], [-6.023, 5.198, 11.656], [-4.004, 3.057, 12.759], [-0.481, 4.834, 12.936], [-4.136, 8.105, 12.706], [-0.525, 0.98, 13.121], [-5.795, 5.548, 14.124], [2.136, 4.318, 14.71], [-1.765, 7.108, 14.777], [-1.759, 3.001, 15.177], [0.652, 6.385, 16.679], [-3.501, 5.168, 16.47], [-3.222, 9.392, 16.419], [0.896, 2.138, 16.56], [-1.432, 7.68, 20.488], [-5.413, 6.234, 20.403], [2.597, 4.838, 20.464], [-1.471, 3.483, 20.328], [-3.441, 8.791, 24.017], [0.483, 2.089, 24.07], [0.391, 6.189, 24.344], [-3.589, 4.696, 24.368]]}, "structure_relaxed_in_r2scan": {"lattice_angstrom": [[4.014, 5.676, 0.0], [-8.028, 5.676, 0.0], [-2.835, 4.644, 40.69]], "species": ["As", "As", "As", "Ba", "Ba", "Ba", "Ba", "Al", "As", "As", "As", "Al", "Al", "Al", "Al", "Al", "Al", "As", "As", "As", "Al", "As", "Al", "As", "Al", "As", "Al", "As", "Al", "As", "Al", "As", "Al", "As", "Al", "As", "Al", "As", "Al", "As", "Al", "As", "Al", "As", "Al", "As", "Al", "As", "Al", "As", "Al", "As", "Al", "As", "Al", "As", "Al", "As", "Al", "As", "Al", "As", "As", "As", "As", "Al", "Al", "Al", "Al", "Al", "Al", "As", "As", "As", "Al", "Ba", "Ba", "Ba", "Ba", "As", "As", "As", "As", "Ba", "Ba", "Ba", "Ba", "Ba", "Ba", "Ba", "Ba", "Ba", "Ba", "Ba", "Ba"], "cartesian_positions_angstrom": [[-6.038, 4.969, -14.342], [-2.414, 2.67, -14.545], [1.795, 3.868, -14.018], [-0.367, 6.015, -13.384], [-0.059, 1.378, -12.878], [-3.653, 8.289, -12.747], [-3.888, 4.02, -11.624], [1.807, 4.047, -11.441], [-1.821, 6.9, -10.489], [-6.072, 7.195, -10.286], [1.982, 7.324, -10.146], [-4.289, 11.256, -10.007], [0.216, 5.598, -9.969], [-3.938, 6.495, -9.06], [-2.232, 8.31, -8.168], [-5.988, 8.448, -8.077], [-2.047, 2.874, -8.039], [-4.139, 4.198, -8.084], [-4.044, 9.97, -7.987], [0.011, 4.221, -7.962], [-4.014, 5.676, -6.021], [-2.007, 7.095, -6.021], [-8.028, 5.676, -6.021], [-6.021, 7.095, -6.021], [0.0, 5.676, -6.021], [-2.007, 1.419, -6.021], [-2.007, 8.514, -4.014], [-4.014, 4.257, -4.014], [-6.021, 8.514, -4.014], [-4.014, 9.934, -4.014], [-2.007, 2.838, -4.014], [0.0, 4.257, -4.014], [-4.014, 5.676, -2.007], [-2.007, 7.095, -2.007], [0.0, 0.0, -2.007], [-6.021, 7.095, -2.007], [0.0, 5.676, -2.007], [-2.007, 1.419, -2.007], [-2.007, 8.514, 0.0], [-4.014, 4.257, 0.0], [-6.021, 8.514, 0.0], [-4.014, 9.934, 0.0], [-2.007, 2.838, 0.0], [0.0, 4.257, 0.0], [-4.014, 5.676, 2.007], [-2.007, 7.095, 2.007], [-8.028, 5.676, 2.007], [-6.021, 7.095, 2.007], [0.0, 5.676, 2.007], [-2.007, 1.419, 2.007], [-2.007, 8.514, 4.014], [-4.014, 4.257, 4.014], [2.007, 2.838, 4.014], [-4.014, 9.934, 4.014], [-2.007, 2.838, 4.014], [0.0, 4.257, 4.014], [-4.014, 5.676, 6.021], [-2.007, 7.095, 6.021], [-8.028, 5.676, 6.021], [-6.021, 7.095, 6.021], [0.0, 5.676, 6.021], [-2.007, 1.419, 6.021], [-0.001, 4.203, 7.984], [-3.97, 9.92, 7.994], [-4.028, 4.24, 8.02], [-5.976, 8.533, 8.007], [-1.988, 8.443, 8.102], [-2.037, 2.8, 8.078], [0.004, 6.112, 9.433], [-3.942, 11.38, 9.941], [-4.11, 5.697, 9.993], [-6.084, 7.397, 10.132], [2.03, 7.17, 10.214], [-2.02, 7.103, 10.252], [-6.028, 5.229, 11.637], [-4.009, 3.044, 12.795], [-0.524, 4.845, 12.955], [-4.129, 8.127, 12.723], [-0.536, 0.976, 13.166], [-5.781, 5.53, 14.061], [2.117, 4.296, 14.678], [-1.776, 7.126, 14.782], [-1.762, 3.003, 15.194], [0.619, 6.338, 16.681], [-3.54, 5.144, 16.443], [-3.254, 9.363, 16.421], [0.882, 2.104, 16.55], [-1.471, 7.692, 20.432], [-5.401, 6.237, 20.462], [2.593, 4.826, 20.464], [-1.509, 3.488, 20.347], [-3.423, 8.816, 24.066], [0.496, 2.15, 24.108], [0.367, 6.189, 24.4], [-3.56, 4.738, 24.442]]}}, {"contact_face": "(110)", "contact_strains_percent": [6.0, -5.2], "area_angstrom2": 91.1, "formula": "Al52As56Ba27", "electron_barrier_eV": 0.64, "hole_barrier_eV": 1.35, "interface_energy_J_per_m2": -1.41, "rough_electron_barriers_at_the_semiconductors_upper_and_lower_faces_from_the_field_in_its_middle_eV": [0.74, 0.54], "k_mesh": [4, 2, 1], "largest_force_eV_per_angstrom": 0.08, "relaxation_settled": true, "thickest_mixed_layer_angstrom": 6.9, "contact_atoms": 27, "contact_atoms_over_3.6_angstrom_from_the_semiconductors": 3, "structure_from_the_learned_potential": {"lattice_angstrom": [[4.014, 5.676, 0.0], [-12.041, 5.676, 0.0], [-4.052, 3.014, 43.395]], "species": ["As", "As", "As", "As", "Ba", "Ba", "Ba", "Ba", "Ba", "As", "As", "Al", "Al", "As", "Al", "Al", "Al", "As", "Ba", "Al", "Al", "Al", "Al", "As", "As", "As", "As", "Al", "Al", "As", "Al", "As", "Al", "As", "Al", "As", "Al", "As", "Al", "As", "Al", "As", "Al", "As", "Al", "As", "Al", "As", "Al", "As", "Al", "As", "Al", "As", "Al", "As", "Al", "As", "Al", "As", "Al", "As", "Al", "As", "Al", "As", "Al", "As", "Al", "As", "Al", "As", "Al", "As", "Al", "As", "Al", "As", "Al", "As", "Al", "As", "Al", "As", "As", "As", "As", "As", "Al", "Al", "Al", "Al", "Al", "Al", "As", "Al", "As", "As", "Al", "As", "Al", "Al", "As", "Al", "Al", "As", "As", "Al", "Ba", "As", "As", "Ba", "Ba", "Ba", "Ba", "Ba", "Al", "As", "As", "As", "Ba", "Ba", "Ba", "Ba", "Ba", "Ba", "Ba", "Ba", "Ba", "Ba", "Ba", "Ba", "Ba", "Ba", "Ba"], "cartesian_positions_angstrom": [[-3.421, 6.705, -16.949], [-8.194, 10.102, -15.842], [-7.416, 5.926, -14.83], [-3.468, 2.563, -14.933], [-5.336, 9.17, -14.054], [-9.042, 8.205, -13.234], [-1.873, 5.811, -14.047], [-5.407, 4.076, -12.614], [2.785, 6.544, -13.199], [0.364, 4.178, -12.238], [-10.486, 5.183, -11.613], [-3.934, 7.284, -11.716], [-1.685, 3.586, -11.039], [-1.725, 7.307, -10.237], [-5.163, 9.089, -10.343], [-3.322, 5.347, -10.149], [0.189, 5.674, -10.192], [-1.733, 1.384, -9.99], [-7.746, 6.797, -10.013], [-11.439, 6.166, -9.571], [1.763, 2.63, -8.167], [-1.941, 8.476, -8.057], [-1.996, 2.851, -7.985], [-7.905, 4.307, -8.126], [-8.127, 9.931, -8.062], [-3.992, 4.281, -8.026], [-0.016, 4.32, -8.099], [-5.997, 8.723, -7.87], [-8.028, 5.676, -6.021], [-6.021, 7.095, -6.021], [-4.014, 5.676, -6.021], [-2.007, 7.095, -6.021], [-12.041, 5.676, -6.021], [-10.034, 7.095, -6.021], [0.0, 5.676, -6.021], [-2.007, 1.419, -6.021], [-6.021, 8.514, -4.014], [-8.028, 4.257, -4.014], [-6.021, 2.838, -4.014], [-4.014, 4.257, -4.014], [-10.034, 8.514, -4.014], [-8.028, 9.934, -4.014], [-2.007, 2.838, -4.014], [0.0, 4.257, -4.014], [-8.028, 5.676, -2.007], [-6.021, 7.095, -2.007], [-4.014, 5.676, -2.007], [-2.007, 7.095, -2.007], [0.0, 0.0, -2.007], [-10.034, 7.095, -2.007], [0.0, 5.676, -2.007], [-2.007, 1.419, -2.007], [-6.021, 8.514, 0.0], [-8.028, 4.257, 0.0], [-6.021, 2.838, 0.0], [-4.014, 4.257, 0.0], [-10.034, 8.514, 0.0], [-8.028, 9.934, 0.0], [-2.007, 2.838, 0.0], [0.0, 4.257, 0.0], [-8.028, 5.676, 2.007], [-6.021, 7.095, 2.007], [-4.014, 5.676, 2.007], [-2.007, 7.095, 2.007], [-12.041, 5.676, 2.007], [-10.034, 7.095, 2.007], [0.0, 5.676, 2.007], [-2.007, 1.419, 2.007], [-6.021, 8.514, 4.014], [-8.028, 4.257, 4.014], [-6.021, 2.838, 4.014], [-4.014, 4.257, 4.014], [2.007, 2.838, 4.014], [-8.028, 9.934, 4.014], [-2.007, 2.838, 4.014], [0.0, 4.257, 4.014], [-8.028, 5.676, 6.021], [-6.021, 7.095, 6.021], [-4.014, 5.676, 6.021], [-2.007, 7.095, 6.021], [-12.041, 5.676, 6.021], [-10.034, 7.095, 6.021], [0.0, 5.676, 6.021], [-2.007, 1.419, 6.021], [-4.013, 4.215, 7.966], [-8.03, 9.904, 8.027], [-0.014, 4.229, 8.053], [-8.011, 4.343, 8.113], [-5.983, 8.573, 7.977], [-2.005, 2.818, 8.0], [-2.046, 8.509, 8.015], [-10.048, 8.479, 8.073], [-4.206, 5.559, 9.986], [-8.018, 11.26, 10.055], [-2.042, 1.282, 9.933], [-0.108, 5.636, 10.067], [-5.994, 7.239, 10.007], [-2.043, 7.161, 10.086], [-7.948, 5.737, 10.208], [-10.05, 7.1, 10.207], [-5.304, 3.622, 11.555], [-1.811, 2.379, 12.062], [-7.899, 9.877, 12.225], [1.892, 2.981, 12.18], [-5.573, 8.476, 12.114], [-0.188, 4.356, 12.211], [-7.618, 4.452, 12.328], [0.02, 0.834, 13.031], [-2.871, 6.26, 13.074], [-3.885, 2.69, 13.364], [-10.426, 7.56, 14.491], [1.639, 5.29, 14.998], [-7.265, 6.974, 14.624], [-5.647, 10.049, 15.09], [-1.527, 3.289, 15.319], [-5.561, 3.485, 15.872], [-3.614, 6.415, 16.526], [0.795, 7.444, 17.642], [-8.139, 9.655, 17.019], [-7.811, 5.138, 18.037], [-1.849, 4.691, 18.802], [-1.715, 8.626, 19.312], [-5.873, 7.904, 18.6], [-10.259, 7.155, 17.786], [2.411, 5.448, 19.414], [-4.004, 5.973, 22.541], [-8.235, 5.419, 21.357], [-7.767, 9.606, 23.243], [0.036, 2.781, 22.409], [-0.04, 7.261, 23.108], [-6.212, 6.942, 25.871], [-9.926, 6.85, 26.534], [1.596, 5.115, 26.113], [-2.162, 4.146, 26.519], [-2.644, 8.876, 26.213]]}, "structure_relaxed_in_r2scan": {"lattice_angstrom": [[4.014, 5.676, 0.0], [-12.041, 5.676, 0.0], [-4.164, 2.969, 43.724]], "species": ["As", "As", "As", "As", "Ba", "Ba", "Ba", "Ba", "Ba", "As", "As", "Al", "Al", "As", "Al", "Al", "Al", "As", "Ba", "Al", "Al", "Al", "Al", "As", "As", "As", "As", "Al", "Al", "As", "Al", "As", "Al", "As", "Al", "As", "Al", "As", "Al", "As", "Al", "As", "Al", "As", "Al", "As", "Al", "As", "Al", "As", "Al", "As", "Al", "As", "Al", "As", "Al", "As", "Al", "As", "Al", "As", "Al", "As", "Al", "As", "Al", "As", "Al", "As", "Al", "As", "Al", "As", "Al", "As", "Al", "As", "Al", "As", "Al", "As", "Al", "As", "As", "As", "As", "As", "Al", "Al", "Al", "Al", "Al", "Al", "As", "Al", "As", "As", "Al", "As", "Al", "Al", "As", "Al", "Al", "As", "As", "Al", "Ba", "As", "As", "Ba", "Ba", "Ba", "Ba", "Ba", "Al", "As", "As", "As", "Ba", "Ba", "Ba", "Ba", "Ba", "Ba", "Ba", "Ba", "Ba", "Ba", "Ba", "Ba", "Ba", "Ba", "Ba"], "cartesian_positions_angstrom": [[-3.44, 6.672, -17.042], [-8.075, 10.119, -15.82], [-7.346, 5.951, -14.798], [-3.449, 2.498, -15.098], [-5.32, 9.188, -14.094], [-9.097, 8.229, -13.418], [-1.763, 5.707, -14.317], [-5.301, 4.026, -12.762], [2.809, 6.579, -13.241], [0.375, 4.172, -12.171], [-10.531, 5.076, -11.57], [-3.76, 7.283, -11.808], [-1.751, 3.63, -11.112], [-1.734, 7.308, -10.199], [-5.183, 8.975, -10.366], [-3.402, 5.368, -10.145], [0.145, 5.665, -10.175], [-1.779, 1.412, -10.005], [-7.817, 6.727, -10.121], [-11.508, 6.147, -9.587], [1.765, 2.656, -8.146], [-1.983, 8.493, -8.056], [-2.014, 2.872, -7.995], [-7.962, 4.303, -8.107], [-8.145, 9.928, -8.047], [-4.018, 4.288, -8.014], [-0.018, 4.329, -8.072], [-6.027, 8.664, -7.93], [-8.028, 5.676, -6.021], [-6.021, 7.095, -6.021], [-4.014, 5.676, -6.021], [-2.007, 7.095, -6.021], [-12.041, 5.676, -6.021], [-10.034, 7.095, -6.021], [0.0, 5.676, -6.021], [-2.007, 1.419, -6.021], [-6.021, 8.514, -4.014], [-8.028, 4.257, -4.014], [-6.021, 2.838, -4.014], [-4.014, 4.257, -4.014], [-10.034, 8.514, -4.014], [-8.028, 9.934, -4.014], [-2.007, 2.838, -4.014], [0.0, 4.257, -4.014], [-8.028, 5.676, -2.007], [-6.021, 7.095, -2.007], [-4.014, 5.676, -2.007], [-2.007, 7.095, -2.007], [0.0, 0.0, -2.007], [-10.034, 7.095, -2.007], [0.0, 5.676, -2.007], [-2.007, 1.419, -2.007], [-6.021, 8.514, 0.0], [-8.028, 4.257, 0.0], [-6.021, 2.838, 0.0], [-4.014, 4.257, 0.0], [-10.034, 8.514, 0.0], [-8.028, 9.934, 0.0], [-2.007, 2.838, 0.0], [0.0, 4.257, 0.0], [-8.028, 5.676, 2.007], [-6.021, 7.095, 2.007], [-4.014, 5.676, 2.007], [-2.007, 7.095, 2.007], [-12.041, 5.676, 2.007], [-10.034, 7.095, 2.007], [0.0, 5.676, 2.007], [-2.007, 1.419, 2.007], [-6.021, 8.514, 4.014], [-8.028, 4.257, 4.014], [-6.021, 2.838, 4.014], [-4.014, 4.257, 4.014], [2.007, 2.838, 4.014], [-8.028, 9.934, 4.014], [-2.007, 2.838, 4.014], [0.0, 4.257, 4.014], [-8.028, 5.676, 6.021], [-6.021, 7.095, 6.021], [-4.014, 5.676, 6.021], [-2.007, 7.095, 6.021], [-12.041, 5.676, 6.021], [-10.034, 7.095, 6.021], [0.0, 5.676, 6.021], [-2.007, 1.419, 6.021], [-4.018, 4.216, 7.947], [-8.023, 9.921, 8.023], [-0.014, 4.238, 8.044], [-8.002, 4.342, 8.101], [-5.98, 8.58, 7.984], [-2.007, 2.818, 8.013], [-2.042, 8.503, 8.021], [-10.037, 8.49, 8.072], [-4.224, 5.553, 9.975], [-8.007, 11.287, 10.063], [-2.041, 1.291, 9.931], [-0.1, 5.636, 10.073], [-6.002, 7.239, 9.998], [-2.054, 7.14, 10.077], [-7.951, 5.737, 10.207], [-10.031, 7.105, 10.157], [-5.377, 3.568, 11.519], [-1.82, 2.41, 12.06], [-7.914, 9.886, 12.167], [1.899, 2.939, 12.144], [-5.611, 8.438, 12.14], [-0.17, 4.333, 12.183], [-7.657, 4.424, 12.293], [-0.092, 0.789, 13.16], [-2.875, 6.092, 13.053], [-3.917, 2.722, 13.31], [-10.352, 7.527, 14.39], [1.506, 5.162, 15.077], [-7.173, 6.822, 14.73], [-5.771, 10.04, 15.018], [-1.628, 3.041, 15.45], [-5.711, 3.164, 15.83], [-3.633, 6.041, 16.596], [0.746, 7.199, 17.709], [-8.13, 9.563, 17.037], [-7.781, 5.068, 17.893], [-1.517, 4.917, 18.867], [-1.303, 9.061, 19.307], [-5.738, 7.93, 18.538], [-10.204, 7.117, 17.657], [2.602, 5.393, 19.486], [-3.874, 6.138, 22.582], [-8.301, 5.607, 21.125], [-7.615, 9.8, 23.526], [0.026, 2.946, 22.524], [0.042, 7.402, 23.01], [-6.418, 6.826, 25.918], [-10.054, 6.807, 26.82], [1.478, 5.086, 26.324], [-2.251, 4.082, 26.732], [-2.643, 8.716, 26.445]]}}], "notes_on_the_results": {"notes": ["in cells 1 and 2 the two interfaces together are rich in the semiconductor's anions, as the search could choose among a face's endings and add atoms; a real contact with fewer to draw on could have another barrier", "in all of its cells the two crystals have mixed, so the interface isn't abrupt: the barrier there is that of the mixed layer found, and not of the contact's own crystal and face, and the interface energy includes the heat of that reaction, as far as this thin cell and short search let it go", "the search could add or remove atoms at the chemical potentials given, as if from a reservoir, and the interface energy includes what that gained; had the two crystals been their only source, with pure elements left over, the same cells would give −1.17 J/m², or less if those elements reacted in turn"]}, "run_times": ["structure search with the learned potential PET-MAD, 2 runs (95 to 135 atoms): 380 to 504 s each on 16 vCPUs (AMD EPYC).", "r²SCAN relaxation in our DFT code, 2 runs (95 to 135 atoms): 169 to 265 s each on 16 vCPUs (AMD EPYC, Intel Xeon).", "r²SCAN single point in our DFT code (95 atoms): 653 s on 16 vCPUs (AMD EPYC).", "r²SCAN single point in our DFT code (135 atoms): 172 s on 16 vCPUs (Intel Xeon)."]}